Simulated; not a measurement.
{"formula": "BaCaPb", "space_group": "Pnma", "property": "spin–orbit splittings at the band edges", "method": {"name": "r²SCAN with spin–orbit coupling", "program": "dft", "known_error": "In our tests on 11 semiconductors with no atom heavier than tellurium, r²SCAN's split-off energies were typically 5% under the measured ones (in Carrier and Wei, arXiv:cond-mat/0403409), while its gaps are usually too narrow, and its spin splittings have had only one test against measurement (Sakano et al., arXiv:1205.3005)."}, "notes": ["The bands, and so the gap, were made self-consistent with spin–orbit coupling, with no atom moved.", "The crystal has an inversion, which with time reversal keeps every level twofold, so no band's spins are split.", "Coordinates of k are in the reciprocal axes of the conventional cell.", "The remaining notes are on the crystal's structure and ground state.", "The ground state's two gaps alone don't show whether spin–orbit coupling has inverted the bands.", "Without spin–orbit coupling, the gap in r²SCAN of a compound of Pb, Bi or Po can be far wider than the real one, as it is in PbTe and Bi₂Te₃.", "With spin–orbit coupling a gap in r²SCAN is usually too narrow, unless the bands are inverted, so it needn't be nearer the real one than the gap without."], "caution": "Some of these results are doubtful; see the notes after them.", "structure": {"cell": {"a": 8.955, "b": 5.354, "c": 9.745}, "sites": [["Ba", "4c", 0.0208, 0.25, 0.1816], ["Ca", "4c", 0.144, 0.25, 0.5724], ["Pb", "4c", 0.2758, 0.25, 0.8927]], "relaxed_in": "r²SCAN", "starting_structure": "a calculated one from the Materials Project"}, "values": {"r²SCAN_gap_without_the_coupling_eV": 0.51, "r²SCAN_gap_with_the_coupling_eV": 0.32, "valence_top_at": "near k = (0, 0.04, 0)", "conduction_bottom_at": "near k = (0.04, 0, 0)", "valence_spin_splitting_meV": 0, "valence_spin_splitting_coefficient_α_eV_Å": 0, "conduction_spin_splitting_meV": 0, "conduction_spin_splitting_coefficient_α_eV_Å": 0}, "ground_state": {"method": "r²SCAN", "program": "dft", "energy_above_hull_meV_per_atom": 0, "magnetic_order": "none"}, "notes_on_the_results": {"notes": ["In so narrow a gap the coupling may have inverted the bands, which this calculation doesn't check.", "Without the coupling, neither edge is a threefold level that lies clear of the other bands, so no split-off energy is given."]}, "run_times": {"this_property": ["r²SCAN+SOC single point with band energies (12 atoms, 45 k-points, with a search for the band edges over many further k-points): 26 s on 16 vCPUs (AMD EPYC)."]}}